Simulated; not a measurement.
{"formula": "Ba2PtZn3", "space_group": "Fmmm", "property": "plasma frequency and Fermi velocity", "method": {"name": "r²SCAN", "program": "The DFT code and BoltzTraP2 26.3.1", "known_error": "In our tests on 28 metals, its plasma frequencies missed the measured ones by 13% in the median and were mostly too high, most of all in the magnets Fe and FeSn, at 1.7 and 2.6 times the measured."}, "notes": ["BoltzTraP2 interpolated the bands from 724 irreducible k-points. The sums over the Fermi surface are at 300 K, without spin–orbit coupling. The plasma frequency is Drude's, unscreened. All electrons are taken to have one mean free path λ, which isn't calculated. Correlations that make electrons heavier are left out."], "values": {"plasma_frequency_eV": 3.85, "rms_fermi_velocity_1e5_m_per_s": 5.2, "resistivity_times_mean_free_path_1e-16_ohm_m2": 18.8, "lowest_plasma_frequency_eV": 3.27, "highest_plasma_frequency_eV": 4.11, "resistivity_times_mean_free_path_along_best_axis_1e-16_ohm_m2": 17.2, "resistivity_times_mean_free_path_along_worst_axis_1e-16_ohm_m2": 21.9}, "structure": {"cell": {"a": 9.132, "b": 9.164, "c": 15.494}, "sites": [["Ba", "8f", 0.25, 0.25, 0.25], ["Ba", "8g", 0.2433, 0, 0], ["Pt", "8i", 0, 0, 0.1641], ["Zn", "8i", 0, 0, 0.3292], ["Zn", "16m", 0, 0.2469, 0.0854]], "relaxed_in": "r²SCAN", "starting_structure": "a calculated one from the Alexandria database"}, "ground_state": {"method": "r²SCAN", "program": "dft", "energy_above_hull_meV_per_atom": 46, "magnetic_order": "none"}, "notes_on_the_results": {"notes": ["The plasma frequency is 4.11 eV along c, 4.11 along b and 3.27 along a, with a root mean square of 3.85. On their own k-mesh, these sums have 0.57 states per eV and atom at the Fermi level.", "The resistivity times λ is 17.2 × 10⁻¹⁶ Ω m² along b, 17.9 along c and 21.9 along a, with a harmonic mean of 18.8."]}, "run_times": {"this_property": ["r²SCAN single point with band energies, 7 runs (12 atoms, 147 k-points): from 12 s (bands at 50 k-points) to 42 s (bands at 724 k-points) on 16 vCPUs (AMD EPYC), summing to 3.6 min.", "BoltzTraP2, band interpolation and Boltzmann transport, 4 runs (12 atoms): from 5 s (7 bands, 110 irreducible k-points) to 10 s (7 bands, 724 irreducible k-points) on 4 vCPUs, summing to 29 s.", "Together these used 59 vCPU-minutes."]}}